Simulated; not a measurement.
{"formula": "Rb2TeI6", "space_group": "P4/mnc", "property": "electric field gradients and quadrupole couplings", "method": {"name": "r²SCAN+rVV10", "program": "dft", "known_error": "In our tests on 74 crystals, 83 quadrupole couplings of various elements lay typically 10% from the measured ones, and within 25% four times in five, though small ones can be far off."}, "notes": ["The gradients are for atoms at rest. Vzz is the tensor's principal value of largest size. A coupling is the size of eQVzz/h, for the isotope's tabulated quadrupole moment Q (Stone, IAEA, INDC(NDS)-0833, 2021). A site's number counts its element's sites in the structure's order.", "Spin–orbit coupling is left out, which can move the gradients at and beside Te and I. In our tests it moved some heavy elements' by next to nothing, and Bi's in Bi₂Se₃ by over half.", "The remaining notes are on the crystal's structure and ground state.", "The gap of a halide in r²SCAN+rVV10 is typically 25 to 35% too narrow, by our tests.", "With spin–orbit coupling a gap in r²SCAN+rVV10 is usually too narrow, so it needn't be nearer the real one than the gap without."], "caution": "The crystal's structure or ground state is in some doubt; see the notes after the results.", "values": {"sites": {"Rb": {"Vzz_1e21_V_per_m2": 2.15, "asymmetry": 0.39, "isotope": "87Rb", "quadrupole_coupling_size_MHz": 6.93, "highest_NQR_line_MHz": 3.55}, "Te": {"Vzz_1e21_V_per_m2": 3.28, "asymmetry": 0.0}, "I1": {"Vzz_1e21_V_per_m2": 57.7, "asymmetry": 0.0, "Vzz_axis": "along c (towards a neighbouring Te)", "isotope": "127I", "quadrupole_coupling_size_MHz": 960, "highest_NQR_line_MHz": 288}, "I2": {"Vzz_1e21_V_per_m2": 59.6, "asymmetry": 0.06, "Vzz_axis": "at right angles to c (towards a neighbouring Te)", "isotope": "127I", "quadrupole_coupling_size_MHz": 991, "highest_NQR_line_MHz": 297}}}, "structure": {"cell": {"a": 7.939, "c": 12.162}, "sites": [["Rb", "4d", 0, 0.5, 0.25], ["Te", "2a", 0, 0, 0], ["I", "4e", 0, 0, 0.2432], ["I", "8h", 0.2051, 0.3095, 0]], "relaxed_in": "r²SCAN+rVV10", "starting_structure": "a calculated one from the Materials Project"}, "ground_state": {"method": "r²SCAN+rVV10", "program": "dft", "energy_above_hull_meV_per_atom": 0, "magnetic_order": "none"}, "notes_on_the_results": {"notes": ["By Löwdin's projections, I1's p orbital along the axis of Vzz holds 1.50 electrons, and the two across it 1.94 each on average; I2's p orbital along the axis of Vzz holds 1.49 electrons, and the two across it 1.93 each on average. These counts move charge from anions to cations, so they compare only between sites with like neighbours, and to about 0.03 electron. In our tests such counts followed large changes of a gradient, but not always those of about 10%.", "The remaining notes are on the crystal's structure and ground state.", "The ground state's band edges weren't searched for again with spin–orbit coupling, so its gap with that may be too wide."]}, "run_times": {"this_property": ["r²SCAN+rVV10 single point with electric field gradients (18 atoms, 75 k-points): 18 s on 16 vCPUs (AMD EPYC).", "r²SCAN+rVV10 single point (18 atoms, 75 k-points): 20 s on 16 vCPUs (AMD EPYC).", "Together these used 10 vCPU-minutes."]}}